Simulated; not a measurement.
{"material": "amorphous Nd₂O₃ on GaN", "family": "amorphous insulators on GaN and silicon carbide", "design": {"channel": "GaN", "host": "Nd", "guest": null, "share": 0.5, "nitrogen": 0}, "what": "one periodic stack of amorphous Nd₂O₃ and GaN(0001), with two interfaces", "formula": "Ga120Nd40H18N120O69", "method": "Quenched from the melt with the learned potential PET-MAD, and partly relaxed in r²SCAN (our DFT code) with the channel's inner planes held. The barriers use this stack's line-up, HSE06 edges for the channel, and dielectric-dependent PBE0 edges for the vibrating glass. The channel is two mirrored halves, whose backs are capped with hydrogen and face each other across a gap.", "check_against_measurements": {"summary": "Barriers for holes were compared with 18 photoemission values from three groups, mostly of simple oxides on GaN. A change of insulator within one group's values was 0.63 eV off, against 1.03 eV for predicting no change, but among the metal oxides alone it was hardly better than predicting no change. Barriers for electrons failed the same check (1.6 eV off, no better than no change), and oxynitrides, the interface's own dipole and the other properties are unchecked.", "properties": {"barrier for holes": {"bar": "missed, with an error in a change of 0.63 eV, where 0.5 was allowed and predicting no change gives 1.03", "least_change_taken_as_resolved": "0.65 eV"}}, "failed": {"barrier for electrons": "an error in a change of 1.63 eV, against a bar of 0.50 and 1.60 for predicting no change"}}, "known_limit": "Against 12 measured cases on GaN and SiC, ten of this method's conduction edges were within about 0.8 eV, as often high as low. MgO's was about 3 eV too low, and that of an oxide of Al and Ti 1.5 eV too high. So a change in the barrier for electrons between insulators was no better than predicting none. Where our DFT code holds a lanthanide's 4f shell in the core, it uses pslibrary's PAW files with an added f projector. That projector was set by agreement with VASP, so a repeat in VASP isn't wholly independent.", "caveats": ["The learned potential treated Nd as La. DFT has Nd with its 4f shell in the core, so the edges leave out any 4f levels.", "By our own rule, a cell is partly crystallised if its cations' strongest Bragg peak is over half a perfect crystal's. Glassy ones have 0.15 to 0.4 of it, and some lie between.", "The hybrid's gaps of these glasses can miss those of real films by about 2 eV either way. Silica's is 9.9 eV against a measured 8.9 (Afanas'ev and Stesmans, 2000), and MgO's barriers on GaN are 2.3 eV for holes and 0.1 for electrons, against a measured 1.2 and 2.8 (Supardan and colleagues, 2019)."], "quench_ps": 13.8, "partly_crystallised": false, "strongest_bragg_peak_of_the_cations": 0.421, "barriers_ev": {"electrons": 2.142, "holes": -0.343}, "r2scan_gap_at_one_k_point_ev": 1.321, "largest_force_left_ev_angstrom": 0.268, "structure_from_learned_potential": {"lattice_angstrom": [[9.567, 5.524, 0.0], [-9.567, 5.524, 0.0], [0.0, 0.0, 49.562]], "sites_fractional": [["Ga", 0.0017, 0.4995, 0.557], ["Ga", 0.173, 0.8324, 0.5701], ["Ga", 0.9943, 0.99, 0.5679], ["Ga", 0.1704, 0.3319, 0.5682], ["Ga", 0.3376, 0.6624, 0.5663], ["Ga", 0.3336, 0.162, 0.5678], ["Ga", 0.505, 0.498, 0.5681], ["Ga", 0.665, 0.8302, 0.5587], ["Ga", 0.5078, 0.0001, 0.5668], ["Ga", 0.6741, 0.3312, 0.5674], ["Ga", 0.8423, 0.6649, 0.5671], ["Ga", 0.8323, 0.1646, 0.5568], ["N", 0.1712, 0.6654, 0.5533], ["N", 0.3378, 0.9969, 0.5546], ["N", 0.1628, 0.1611, 0.5548], ["N", 0.3364, 0.4946, 0.5537], ["N", 0.4995, 0.8309, 0.5518], ["N", 0.5046, 0.3308, 0.5546], ["N", 0.6731, 0.6662, 0.5539], ["N", 0.8333, 0.9976, 0.5519], ["N", 0.6676, 0.1664, 0.5512], ["N", 0.8336, 0.4972, 0.5518], ["N", 0.0069, 0.8319, 0.5541], ["N", 0.003, 0.3311, 0.5528], ["Ga", 0.1702, 0.6705, 0.5131], ["Ga", 0.3332, 0.9997, 0.5148], ["Ga", 0.1667, 0.1658, 0.5148], ["Ga", 0.3342, 0.4991, 0.5143], ["Ga", 0.4982, 0.8335, 0.5126], ["Ga", 0.4997, 0.3324, 0.5147], ["Ga", 0.6669, 0.6638, 0.5133], ["Ga", 0.8351, 0.9986, 0.5116], ["Ga", 0.6636, 0.1668, 0.5122], ["Ga", 0.8305, 0.4994, 0.5124], ["Ga", 0.0019, 0.8333, 0.5146], ["Ga", 0.003, 0.3336, 0.5116], ["N", 0.0, 0.5, 0.5008], ["N", 0.1667, 0.8333, 0.5008], ["N", 0.0, 0.0, 0.5008], ["N", 0.1667, 0.3333, 0.5008], ["N", 0.3333, 0.6667, 0.5008], ["N", 0.3333, 0.1667, 0.5008], ["N", 0.5, 0.5, 0.5008], ["N", 0.6667, 0.8333, 0.5008], ["N", 0.5, 0.0, 0.5008], ["N", 0.6667, 0.3333, 0.5008], ["N", 0.8333, 0.6667, 0.5008], ["N", 0.8333, 0.1667, 0.5008], ["Ga", 0.0, 0.5, 0.4613], ["Ga", 0.1667, 0.8333, 0.4613], ["Ga", 0.0, 0.0, 0.4613], ["Ga", 0.1667, 0.3333, 0.4613], ["Ga", 0.3333, 0.6667, 0.4613], ["Ga", 0.3333, 0.1667, 0.4613], ["Ga", 0.5, 0.5, 0.4613], ["Ga", 0.6667, 0.8333, 0.4613], ["Ga", 0.5, 0.0, 0.4613], ["Ga", 0.6667, 0.3333, 0.4613], ["Ga", 0.8333, 0.6667, 0.4613], ["Ga", 0.8333, 0.1667, 0.4613], ["N", 0.1667, 0.6667, 0.4484], ["N", 0.3333, 1.0, 0.4484], ["N", 0.1667, 0.1667, 0.4484], ["N", 0.3333, 0.5, 0.4484], ["N", 0.5, 0.8333, 0.4484], ["N", 0.5, 0.3333, 0.4484], ["N", 0.6667, 0.6667, 0.4484], ["N", 0.8333, 1.0, 0.4484], ["N", 0.6667, 0.1667, 0.4484], ["N", 0.8333, 0.5, 0.4484], ["N", 0.0, 0.8333, 0.4484], ["N", 1.0, 0.3333, 0.4484], ["Ga", 0.1667, 0.6667, 0.4089], ["Ga", 0.3333, 1.0, 0.4089], ["Ga", 0.1667, 0.1667, 0.4089], ["Ga", 0.3333, 0.5, 0.4089], ["Ga", 0.5, 0.8333, 0.4089], ["Ga", 0.5, 0.3333, 0.4089], ["Ga", 0.6667, 0.6667, 0.4089], ["Ga", 0.8333, 1.0, 0.4089], ["Ga", 0.6667, 0.1667, 0.4089], ["Ga", 0.8333, 0.5, 0.4089], ["Ga", 0.0, 0.8333, 0.4089], ["Ga", 1.0, 0.3333, 0.4089], ["N", 0.0, 0.5, 0.396], ["N", 0.1667, 0.8333, 0.396], ["N", 0.0, 0.0, 0.396], ["N", 0.1667, 0.3333, 0.396], ["N", 0.3333, 0.6667, 0.396], ["N", 0.3333, 0.1667, 0.396], ["N", 0.5, 0.5, 0.396], ["N", 0.6667, 0.8333, 0.396], ["N", 0.5, 0.0, 0.396], ["N", 0.6667, 0.3333, 0.396], ["N", 0.8333, 0.6667, 0.396], ["N", 0.8333, 0.1667, 0.396], ["Ga", 0.0, 0.5, 0.3565], ["Ga", 0.1667, 0.8333, 0.3565], ["Ga", 0.0, 0.0, 0.3565], ["Ga", 0.1667, 0.3333, 0.3565], ["Ga", 0.3333, 0.6667, 0.3565], ["Ga", 0.3333, 0.1667, 0.3565], ["Ga", 0.5, 0.5, 0.3565], ["Ga", 0.6667, 0.8333, 0.3565], ["Ga", 0.5, 0.0, 0.3565], ["Ga", 0.6667, 0.3333, 0.3565], ["Ga", 0.8333, 0.6667, 0.3565], ["Ga", 0.8333, 0.1667, 0.3565], ["N", 0.1667, 0.6667, 0.3436], ["N", 0.3333, 1.0, 0.3436], ["N", 0.1667, 0.1667, 0.3436], ["N", 0.3333, 0.5, 0.3436], ["N", 0.5, 0.8333, 0.3436], ["N", 0.5, 0.3333, 0.3436], ["N", 0.6667, 0.6667, 0.3436], ["N", 0.8333, 1.0, 0.3436], ["N", 0.6667, 0.1667, 0.3436], ["N", 0.8333, 0.5, 0.3436], ["N", 0.0, 0.8333, 0.3436], ["N", 1.0, 0.3333, 0.3436], ["H", 0.3333, 1.0, 0.323], ["H", 0.1667, 0.1667, 0.323], ["H", 0.3333, 0.5, 0.323], ["H", 0.5, 0.8333, 0.323], ["H", 0.6667, 0.6667, 0.323], ["H", 0.6667, 0.1667, 0.323], ["H", 0.8333, 0.5, 0.323], ["H", 0.0, 0.8333, 0.323], ["H", 1.0, 0.3333, 0.323], ["Ga", 0.9956, 0.4964, 0.0078], ["Ga", 0.1639, 0.8325, 0.0101], ["Ga", 0.0088, 0.0079, 0.998], ["Ga", 0.1705, 0.3367, 0.9996], ["Ga", 0.3326, 0.6683, 0.0006], ["Ga", 0.3368, 0.1573, 0.9984], ["Ga", 0.499, 0.4976, 0.9983], ["Ga", 0.672, 0.8421, 0.9971], ["Ga", 0.5017, 0.9964, 0.009], ["Ga", 0.6644, 0.3285, 0.9974], ["Ga", 0.8357, 0.6717, 0.9968], ["Ga", 0.8421, 0.1694, 0.9982], ["N", 0.1633, 0.6639, 0.0147], ["N", 0.3344, 0.9953, 0.0156], ["N", 0.1751, 0.1702, 0.0124], ["N", 0.336, 0.5039, 0.0128], ["N", 0.5029, 0.8304, 0.014], ["N", 0.5007, 0.33, 0.0118], ["N", 0.6681, 0.6699, 0.0106], ["N", 0.8396, 0.0034, 0.012], ["N", 0.6698, 0.1655, 0.0124], ["N", 0.8294, 0.5002, 0.0116], ["N", 0.9985, 0.8355, 0.0132], ["N", 0.0023, 0.3337, 0.0139], ["Ga", 0.1678, 0.6653, 0.0549], ["Ga", 0.3343, 0.0026, 0.0552], ["Ga", 0.1677, 0.1669, 0.0517], ["Ga", 0.3341, 0.4995, 0.0521], ["Ga", 0.5014, 0.8307, 0.0536], ["Ga", 0.4998, 0.3333, 0.0515], ["Ga", 0.666, 0.6671, 0.0509], ["Ga", 0.8339, 1.0, 0.0515], ["Ga", 0.6703, 0.1698, 0.0529], ["Ga", 0.8301, 0.5005, 0.0525], ["Ga", 0.9957, 0.8337, 0.0532], ["Ga", 0.0006, 0.3308, 0.0535], ["N", 0.0, 0.5, 0.0653], ["N", 0.1667, 0.8333, 0.0653], ["N", 0.0, 0.0, 0.0653], ["N", 0.1667, 0.3333, 0.0653], ["N", 0.3333, 0.6667, 0.0653], ["N", 0.3333, 0.1667, 0.0653], ["N", 0.5, 0.5, 0.0653], ["N", 0.6667, 0.8333, 0.0653], ["N", 0.5, 0.0, 0.0653], ["N", 0.6667, 0.3333, 0.0653], ["N", 0.8333, 0.6667, 0.0653], ["N", 0.8333, 0.1667, 0.0653], ["Ga", 0.0, 0.5, 0.1048], ["Ga", 0.1667, 0.8333, 0.1048], ["Ga", 0.0, 0.0, 0.1048], ["Ga", 0.1667, 0.3333, 0.1048], ["Ga", 0.3333, 0.6667, 0.1048], ["Ga", 0.3333, 0.1667, 0.1048], ["Ga", 0.5, 0.5, 0.1048], ["Ga", 0.6667, 0.8333, 0.1048], ["Ga", 0.5, 0.0, 0.1048], ["Ga", 0.6667, 0.3333, 0.1048], ["Ga", 0.8333, 0.6667, 0.1048], ["Ga", 0.8333, 0.1667, 0.1048], ["N", 0.1667, 0.6667, 0.1177], ["N", 0.3333, 1.0, 0.1177], ["N", 0.1667, 0.1667, 0.1177], ["N", 0.3333, 0.5, 0.1177], ["N", 0.5, 0.8333, 0.1177], ["N", 0.5, 0.3333, 0.1177], ["N", 0.6667, 0.6667, 0.1177], ["N", 0.8333, 1.0, 0.1177], ["N", 0.6667, 0.1667, 0.1177], ["N", 0.8333, 0.5, 0.1177], ["N", 0.0, 0.8333, 0.1177], ["N", 1.0, 0.3333, 0.1177], ["Ga", 0.1667, 0.6667, 0.1572], ["Ga", 0.3333, 1.0, 0.1572], ["Ga", 0.1667, 0.1667, 0.1572], ["Ga", 0.3333, 0.5, 0.1572], ["Ga", 0.5, 0.8333, 0.1572], ["Ga", 0.5, 0.3333, 0.1572], ["Ga", 0.6667, 0.6667, 0.1572], ["Ga", 0.8333, 1.0, 0.1572], ["Ga", 0.6667, 0.1667, 0.1572], ["Ga", 0.8333, 0.5, 0.1572], ["Ga", 0.0, 0.8333, 0.1572], ["Ga", 1.0, 0.3333, 0.1572], ["N", 0.0, 0.5, 0.1701], ["N", 0.1667, 0.8333, 0.1701], ["N", 0.0, 0.0, 0.1701], ["N", 0.1667, 0.3333, 0.1701], ["N", 0.3333, 0.6667, 0.1701], ["N", 0.3333, 0.1667, 0.1701], ["N", 0.5, 0.5, 0.1701], ["N", 0.6667, 0.8333, 0.1701], ["N", 0.5, 0.0, 0.1701], ["N", 0.6667, 0.3333, 0.1701], ["N", 0.8333, 0.6667, 0.1701], ["N", 0.8333, 0.1667, 0.1701], ["Ga", 0.0, 0.5, 0.2096], ["Ga", 0.1667, 0.8333, 0.2096], ["Ga", 0.0, 0.0, 0.2096], ["Ga", 0.1667, 0.3333, 0.2096], ["Ga", 0.3333, 0.6667, 0.2096], ["Ga", 0.3333, 0.1667, 0.2096], ["Ga", 0.5, 0.5, 0.2096], ["Ga", 0.6667, 0.8333, 0.2096], ["Ga", 0.5, 0.0, 0.2096], ["Ga", 0.6667, 0.3333, 0.2096], ["Ga", 0.8333, 0.6667, 0.2096], ["Ga", 0.8333, 0.1667, 0.2096], ["N", 0.1667, 0.6667, 0.2225], ["N", 0.3333, 1.0, 0.2225], ["N", 0.1667, 0.1667, 0.2225], ["N", 0.3333, 0.5, 0.2225], ["N", 0.5, 0.8333, 0.2225], ["N", 0.5, 0.3333, 0.2225], ["N", 0.6667, 0.6667, 0.2225], ["N", 0.8333, 1.0, 0.2225], ["N", 0.6667, 0.1667, 0.2225], ["N", 0.8333, 0.5, 0.2225], ["N", 0.0, 0.8333, 0.2225], ["N", 1.0, 0.3333, 0.2225], ["H", 0.3333, 1.0, 0.2431], ["H", 0.1667, 0.1667, 0.2431], ["H", 0.3333, 0.5, 0.2431], ["H", 0.5, 0.8333, 0.2431], ["H", 0.6667, 0.6667, 0.2431], ["H", 0.6667, 0.1667, 0.2431], ["H", 0.8333, 0.5, 0.2431], ["H", 0.0, 0.8333, 0.2431], ["H", 1.0, 0.3333, 0.2431], ["O", 0.0436, 0.407, 0.8741], ["O", 0.1975, 0.7544, 0.8507], ["Nd", 0.4253, 0.8606, 0.8702], ["Nd", 0.7839, 0.1551, 0.7541], ["Nd", 0.5268, 0.3155, 0.6299], ["Nd", 0.7576, 0.7204, 0.6331], ["O", 0.0592, 0.6206, 0.7981], ["O", 0.5682, 0.7537, 0.6494], ["Nd", 0.996, 0.619, 0.8801], ["Nd", 0.5441, 0.0772, 0.8115], ["Nd", 0.0193, 0.5931, 0.6288], ["O", 0.4823, 0.8293, 0.7094], ["O", 0.1627, 0.3478, 0.9634], ["O", 0.747, 0.2642, 0.8402], ["O", 0.1481, 0.3339, 0.6049], ["O", 0.7685, 0.4646, 0.8923], ["O", 0.0738, 0.5911, 0.9243], ["O", 0.5318, 0.5116, 0.6046], ["O", 0.8578, 0.6885, 0.9602], ["Nd", 0.9896, 0.3025, 0.6911], ["Nd", 0.8575, 0.1738, 0.8635], ["O", 0.2906, 0.477, 0.9152], ["O", 0.9415, 0.6927, 0.6588], ["Nd", 0.8209, 0.4631, 0.8128], ["Nd", 0.6, 0.4747, 0.767], ["Nd", 0.7711, 0.1658, 0.6298], ["O", 0.1864, 0.806, 0.606], ["O", 0.4428, 0.0732, 0.8589], ["O", 0.8419, 0.6586, 0.7729], ["O", 0.0315, 0.0129, 0.9618], ["O", 0.6692, 0.6894, 0.9176], ["O", 0.542, 0.6465, 0.7804], ["Nd", 0.5, 0.8155, 0.7571], ["Nd", 0.6437, 0.0967, 0.941], ["Nd", 0.0312, 0.3633, 0.9278], ["O", 0.2627, 0.4455, 0.7054], ["O", 0.9305, 0.1229, 0.6574], ["O", 0.8897, 0.8719, 0.6992], ["Nd", 0.7766, 0.4788, 0.6861], ["Nd", 0.6732, 0.4846, 0.9322], ["O", 0.4188, 0.8736, 0.9176], ["O", 0.663, 0.8791, 0.9609], ["O", 0.5099, 0.0446, 0.7522], ["O", 0.6319, 0.5239, 0.6572], ["O", 0.7034, 0.9982, 0.7931], ["Nd", 0.3721, 0.5324, 0.6356], ["Nd", 0.8803, 0.8739, 0.9311], ["O", 0.462, 0.2929, 0.908], ["O", 0.2053, 0.3856, 0.8037], ["Nd", 0.469, 0.6725, 0.9364], ["O", 0.6673, 0.308, 0.961], ["O", 0.7275, 0.9177, 0.7384], ["O", 0.2962, 0.8745, 0.6752], ["Nd", 0.268, 0.4283, 0.872], ["Nd", 0.6304, 0.7984, 0.8203], ["O", 0.5666, 0.0095, 0.6013], ["Nd", 0.1208, 0.1448, 0.6281], ["O", 0.858, 0.6403, 0.6027], ["O", 0.1085, 0.0321, 0.8398], ["O", 0.3175, 0.3033, 0.6534], ["Nd", 0.2579, 0.6597, 0.6986], ["Nd", 0.2819, 0.254, 0.9394], ["Nd", 0.4026, 0.8565, 0.6329], ["O", 0.0778, 0.8521, 0.9064], ["Nd", 0.2075, 0.8089, 0.9402], ["O", 0.5653, 0.3432, 0.8099], ["O", 0.758, 0.155, 0.7064], ["O", 0.627, 0.4708, 0.7212], ["Nd", 0.2851, 0.0402, 0.7539], ["Nd", 0.2835, 0.2217, 0.8108], ["O", 0.8767, 0.376, 0.6547], ["O", 0.8899, 0.6582, 0.84], ["O", 0.3517, 0.2907, 0.8543], ["O", 0.4392, 0.8268, 0.8073], ["Nd", 0.2194, 0.3985, 0.7548], ["O", 0.5602, 0.2681, 0.6754], ["O", 0.4844, 0.4834, 0.9612], ["O", 0.3574, 0.289, 0.7589], ["O", 0.3231, 0.1608, 0.6046], ["O", 0.2482, 0.6279, 0.753], ["O", 0.0771, 0.9906, 0.7774], ["O", 0.1226, 0.1839, 0.9008], ["Nd", 0.7111, 0.9205, 0.6894], ["O", 0.6023, 0.0305, 0.6579], ["O", 0.4161, 0.65, 0.8509], ["O", 0.8128, 0.3754, 0.7693], ["O", 0.7911, 0.1698, 0.9065], ["Nd", 0.5733, 0.3156, 0.8661], ["O", 0.0011, 0.5149, 0.7072], ["Nd", 0.1014, 0.8935, 0.6875], ["Nd", 0.0781, 0.8382, 0.8156], ["Nd", 0.5023, 0.0622, 0.6979], ["O", 0.3373, 0.099, 0.9638], ["O", 0.2976, 0.1028, 0.7073], ["Nd", 0.4094, 0.3427, 0.6979], ["O", 0.9367, 0.9641, 0.6032], ["O", 0.8538, 0.1992, 0.9621], ["O", 0.0094, 0.2507, 0.7379], ["O", 0.3197, 0.7128, 0.9661], ["O", 0.3642, 0.6722, 0.602], ["O", 0.6551, 0.9566, 0.8528], ["O", 0.7106, 0.3193, 0.6029], ["Nd", 0.217, 0.0633, 0.8787], ["Nd", 0.8957, 0.8606, 0.7483], ["O", 0.0954, 0.8219, 0.7311], ["Nd", 0.2478, 0.6146, 0.8148], ["Nd", 0.0042, 0.5898, 0.7521], ["O", 0.2163, 0.6035, 0.6528], ["O", 0.322, 0.0281, 0.8007]]}, "structure_after_r2scan": {"lattice_angstrom": [[9.567, 5.524, 0.0], [-9.567, 5.524, 0.0], [0.0, 0.0, 49.562]], "sites_fractional": [["Ga", 0.9995, 0.4997, 0.5591], ["Ga", 0.1723, 0.8312, 0.5708], ["Ga", 0.9943, 0.9908, 0.5689], ["Ga", 0.1691, 0.3324, 0.5681], ["Ga", 0.3362, 0.6626, 0.567], ["Ga", 0.3276, 0.1615, 0.5688], ["Ga", 0.5018, 0.4985, 0.5683], ["Ga", 0.6624, 0.8313, 0.5608], ["Ga", 0.5072, 0.9998, 0.5679], ["Ga", 0.6657, 0.3292, 0.5681], ["Ga", 0.8417, 0.6648, 0.5687], ["Ga", 0.8293, 0.163, 0.5587], ["N", 0.1693, 0.6643, 0.5534], ["N", 0.337, 0.998, 0.5552], ["N", 0.1596, 0.1612, 0.5543], ["N", 0.3347, 0.4954, 0.5534], ["N", 0.4979, 0.8312, 0.5518], ["N", 0.4991, 0.3301, 0.5545], ["N", 0.6725, 0.6676, 0.5544], ["N", 0.8319, 0.9972, 0.5523], ["N", 0.6662, 0.1669, 0.5517], ["N", 0.8305, 0.4956, 0.5527], ["N", 0.0061, 0.8317, 0.5546], ["N", 0.9999, 0.3308, 0.553], ["Ga", 0.1696, 0.6697, 0.5137], ["Ga", 0.3334, 1.0, 0.5155], ["Ga", 0.1662, 0.1657, 0.5151], ["Ga", 0.334, 0.4993, 0.5145], ["Ga", 0.4985, 0.8336, 0.5131], ["Ga", 0.4987, 0.3322, 0.5151], ["Ga", 0.6672, 0.6647, 0.5142], ["Ga", 0.8347, 0.9987, 0.5125], ["Ga", 0.6639, 0.1668, 0.513], ["Ga", 0.8305, 0.4993, 0.5134], ["Ga", 0.0019, 0.8334, 0.5153], ["Ga", 0.0023, 0.3335, 0.5125], ["N", 0.0, 0.5, 0.5008], ["N", 0.1667, 0.8333, 0.5008], ["N", 0.0, 0.0, 0.5008], ["N", 0.1667, 0.3333, 0.5008], ["N", 0.3333, 0.6667, 0.5008], ["N", 0.3333, 0.1667, 0.5008], ["N", 0.5, 0.5, 0.5008], ["N", 0.6667, 0.8333, 0.5008], ["N", 0.5, 0.0, 0.5008], ["N", 0.6667, 0.3333, 0.5008], ["N", 0.8333, 0.6667, 0.5008], ["N", 0.8333, 0.1667, 0.5008], ["Ga", 0.0, 0.5, 0.4613], ["Ga", 0.1667, 0.8333, 0.4613], ["Ga", 0.0, 0.0, 0.4613], ["Ga", 0.1667, 0.3333, 0.4613], ["Ga", 0.3333, 0.6667, 0.4613], ["Ga", 0.3333, 0.1667, 0.4613], ["Ga", 0.5, 0.5, 0.4613], ["Ga", 0.6667, 0.8333, 0.4613], ["Ga", 0.5, 0.0, 0.4613], ["Ga", 0.6667, 0.3333, 0.4613], ["Ga", 0.8333, 0.6667, 0.4613], ["Ga", 0.8333, 0.1667, 0.4613], ["N", 0.1667, 0.6667, 0.4484], ["N", 0.3333, 1.0, 0.4484], ["N", 0.1667, 0.1667, 0.4484], ["N", 0.3333, 0.5, 0.4484], ["N", 0.5, 0.8333, 0.4484], ["N", 0.5, 0.3333, 0.4484], ["N", 0.6667, 0.6667, 0.4484], ["N", 0.8333, 1.0, 0.4484], ["N", 0.6667, 0.1667, 0.4484], ["N", 0.8333, 0.5, 0.4484], ["N", 0.0, 0.8333, 0.4484], ["N", 1.0, 0.3333, 0.4484], ["Ga", 0.1667, 0.6667, 0.4089], ["Ga", 0.3333, 1.0, 0.4089], ["Ga", 0.1667, 0.1667, 0.4089], ["Ga", 0.3333, 0.5, 0.4089], ["Ga", 0.5, 0.8333, 0.4089], ["Ga", 0.5, 0.3333, 0.4089], ["Ga", 0.6667, 0.6667, 0.4089], ["Ga", 0.8333, 1.0, 0.4089], ["Ga", 0.6667, 0.1667, 0.4089], ["Ga", 0.8333, 0.5, 0.4089], ["Ga", 0.0, 0.8333, 0.4089], ["Ga", 1.0, 0.3333, 0.4089], ["N", 0.0, 0.5, 0.396], ["N", 0.1667, 0.8333, 0.396], ["N", 0.0, 0.0, 0.396], ["N", 0.1667, 0.3333, 0.396], ["N", 0.3333, 0.6667, 0.396], ["N", 0.3333, 0.1667, 0.396], ["N", 0.5, 0.5, 0.396], ["N", 0.6667, 0.8333, 0.396], ["N", 0.5, 0.0, 0.396], ["N", 0.6667, 0.3333, 0.396], ["N", 0.8333, 0.6667, 0.396], ["N", 0.8333, 0.1667, 0.396], ["Ga", 0.0, 0.5, 0.3565], ["Ga", 0.1667, 0.8333, 0.3565], ["Ga", 0.0, 0.0, 0.3565], ["Ga", 0.1667, 0.3333, 0.3565], ["Ga", 0.3333, 0.6667, 0.3565], ["Ga", 0.3333, 0.1667, 0.3565], ["Ga", 0.5, 0.5, 0.3565], ["Ga", 0.6667, 0.8333, 0.3565], ["Ga", 0.5, 0.0, 0.3565], ["Ga", 0.6667, 0.3333, 0.3565], ["Ga", 0.8333, 0.6667, 0.3565], ["Ga", 0.8333, 0.1667, 0.3565], ["N", 0.1667, 0.6667, 0.3436], ["N", 0.3333, 1.0, 0.3436], ["N", 0.1667, 0.1667, 0.3436], ["N", 0.3333, 0.5, 0.3436], ["N", 0.5, 0.8333, 0.3436], ["N", 0.5, 0.3333, 0.3436], ["N", 0.6667, 0.6667, 0.3436], ["N", 0.8333, 1.0, 0.3436], ["N", 0.6667, 0.1667, 0.3436], ["N", 0.8333, 0.5, 0.3436], ["N", 0.0, 0.8333, 0.3436], ["N", 1.0, 0.3333, 0.3436], ["H", 0.3333, 1.0, 0.323], ["H", 0.1667, 0.1667, 0.323], ["H", 0.3333, 0.5, 0.323], ["H", 0.5, 0.8333, 0.323], ["H", 0.6667, 0.6667, 0.323], ["H", 0.6667, 0.1667, 0.323], ["H", 0.8333, 0.5, 0.323], ["H", 0.0, 0.8333, 0.323], ["H", 1.0, 0.3333, 0.323], ["Ga", 0.9937, 0.4963, 0.0061], ["Ga", 0.1653, 0.8351, 0.0075], ["Ga", 0.0031, 0.0086, 0.9981], ["Ga", 0.1687, 0.3373, 0.999], ["Ga", 0.33, 0.6682, 0.0], ["Ga", 0.3321, 0.1608, 0.9975], ["Ga", 0.4993, 0.5022, 0.9975], ["Ga", 0.6681, 0.8489, 0.9972], ["Ga", 0.5023, 0.9952, 0.0061], ["Ga", 0.6608, 0.3288, 0.9963], ["Ga", 0.8371, 0.6734, 0.996], ["Ga", 0.8409, 0.1721, 0.9974], ["N", 0.1605, 0.6648, 0.0142], ["N", 0.3359, 0.9984, 0.0142], ["N", 0.1709, 0.1705, 0.0125], ["N", 0.3351, 0.5047, 0.0127], ["N", 0.4977, 0.8288, 0.0148], ["N", 0.4985, 0.3329, 0.0114], ["N", 0.6698, 0.6752, 0.0098], ["N", 0.8358, 0.0065, 0.0125], ["N", 0.668, 0.1669, 0.012], ["N", 0.8273, 0.5, 0.0114], ["N", 0.9993, 0.8372, 0.0128], ["N", 0.0017, 0.3352, 0.0139], ["Ga", 0.1673, 0.6657, 0.054], ["Ga", 0.3347, 0.0025, 0.0539], ["Ga", 0.1672, 0.1672, 0.0514], ["Ga", 0.334, 0.4998, 0.0516], ["Ga", 0.5005, 0.8313, 0.0533], ["Ga", 0.4995, 0.3337, 0.0508], ["Ga", 0.6665, 0.6682, 0.0503], ["Ga", 0.8333, 0.0007, 0.0514], ["Ga", 0.6694, 0.1691, 0.052], ["Ga", 0.8299, 0.5002, 0.0518], ["Ga", 0.9966, 0.8339, 0.0525], ["Ga", 0.0005, 0.3313, 0.0529], ["N", 0.0, 0.5, 0.0653], ["N", 0.1667, 0.8333, 0.0653], ["N", 0.0, 0.0, 0.0653], ["N", 0.1667, 0.3333, 0.0653], ["N", 0.3333, 0.6667, 0.0653], ["N", 0.3333, 0.1667, 0.0653], ["N", 0.5, 0.5, 0.0653], ["N", 0.6667, 0.8333, 0.0653], ["N", 0.5, 0.0, 0.0653], ["N", 0.6667, 0.3333, 0.0653], ["N", 0.8333, 0.6667, 0.0653], ["N", 0.8333, 0.1667, 0.0653], ["Ga", 0.0, 0.5, 0.1048], ["Ga", 0.1667, 0.8333, 0.1048], ["Ga", 0.0, 0.0, 0.1048], ["Ga", 0.1667, 0.3333, 0.1048], ["Ga", 0.3333, 0.6667, 0.1048], ["Ga", 0.3333, 0.1667, 0.1048], ["Ga", 0.5, 0.5, 0.1048], ["Ga", 0.6667, 0.8333, 0.1048], ["Ga", 0.5, 0.0, 0.1048], ["Ga", 0.6667, 0.3333, 0.1048], ["Ga", 0.8333, 0.6667, 0.1048], ["Ga", 0.8333, 0.1667, 0.1048], ["N", 0.1667, 0.6667, 0.1177], ["N", 0.3333, 1.0, 0.1177], ["N", 0.1667, 0.1667, 0.1177], ["N", 0.3333, 0.5, 0.1177], ["N", 0.5, 0.8333, 0.1177], ["N", 0.5, 0.3333, 0.1177], ["N", 0.6667, 0.6667, 0.1177], ["N", 0.8333, 1.0, 0.1177], ["N", 0.6667, 0.1667, 0.1177], ["N", 0.8333, 0.5, 0.1177], ["N", 0.0, 0.8333, 0.1177], ["N", 1.0, 0.3333, 0.1177], ["Ga", 0.1667, 0.6667, 0.1572], ["Ga", 0.3333, 1.0, 0.1572], ["Ga", 0.1667, 0.1667, 0.1572], ["Ga", 0.3333, 0.5, 0.1572], ["Ga", 0.5, 0.8333, 0.1572], ["Ga", 0.5, 0.3333, 0.1572], ["Ga", 0.6667, 0.6667, 0.1572], ["Ga", 0.8333, 1.0, 0.1572], ["Ga", 0.6667, 0.1667, 0.1572], ["Ga", 0.8333, 0.5, 0.1572], ["Ga", 0.0, 0.8333, 0.1572], ["Ga", 1.0, 0.3333, 0.1572], ["N", 0.0, 0.5, 0.1701], ["N", 0.1667, 0.8333, 0.1701], ["N", 0.0, 0.0, 0.1701], ["N", 0.1667, 0.3333, 0.1701], ["N", 0.3333, 0.6667, 0.1701], ["N", 0.3333, 0.1667, 0.1701], ["N", 0.5, 0.5, 0.1701], ["N", 0.6667, 0.8333, 0.1701], ["N", 0.5, 0.0, 0.1701], ["N", 0.6667, 0.3333, 0.1701], ["N", 0.8333, 0.6667, 0.1701], ["N", 0.8333, 0.1667, 0.1701], ["Ga", 0.0, 0.5, 0.2096], ["Ga", 0.1667, 0.8333, 0.2096], ["Ga", 0.0, 0.0, 0.2096], ["Ga", 0.1667, 0.3333, 0.2096], ["Ga", 0.3333, 0.6667, 0.2096], ["Ga", 0.3333, 0.1667, 0.2096], ["Ga", 0.5, 0.5, 0.2096], ["Ga", 0.6667, 0.8333, 0.2096], ["Ga", 0.5, 0.0, 0.2096], ["Ga", 0.6667, 0.3333, 0.2096], ["Ga", 0.8333, 0.6667, 0.2096], ["Ga", 0.8333, 0.1667, 0.2096], ["N", 0.1667, 0.6667, 0.2225], ["N", 0.3333, 1.0, 0.2225], ["N", 0.1667, 0.1667, 0.2225], ["N", 0.3333, 0.5, 0.2225], ["N", 0.5, 0.8333, 0.2225], ["N", 0.5, 0.3333, 0.2225], ["N", 0.6667, 0.6667, 0.2225], ["N", 0.8333, 1.0, 0.2225], ["N", 0.6667, 0.1667, 0.2225], ["N", 0.8333, 0.5, 0.2225], ["N", 0.0, 0.8333, 0.2225], ["N", 1.0, 0.3333, 0.2225], ["H", 0.3333, 1.0, 0.2431], ["H", 0.1667, 0.1667, 0.2431], ["H", 0.3333, 0.5, 0.2431], ["H", 0.5, 0.8333, 0.2431], ["H", 0.6667, 0.6667, 0.2431], ["H", 0.6667, 0.1667, 0.2431], ["H", 0.8333, 0.5, 0.2431], ["H", 0.0, 0.8333, 0.2431], ["H", 1.0, 0.3333, 0.2431], ["O", 0.0491, 0.4339, 0.8642], ["O", 0.1939, 0.7752, 0.8501], ["Nd", 0.417, 0.8798, 0.8685], ["Nd", 0.7475, 0.1772, 0.7508], ["Nd", 0.4993, 0.3132, 0.6306], ["Nd", 0.7405, 0.7159, 0.6332], ["O", 0.0431, 0.6286, 0.7969], ["O", 0.5613, 0.7624, 0.6486], ["Nd", 0.9927, 0.6248, 0.8766], ["Nd", 0.5279, 0.098, 0.8126], ["Nd", 0.0232, 0.6249, 0.6359], ["O", 0.4691, 0.8382, 0.7076], ["O", 0.1644, 0.3531, 0.9632], ["O", 0.7278, 0.2957, 0.8387], ["O", 0.1462, 0.3419, 0.6041], ["O", 0.7635, 0.483, 0.8907], ["O", 0.0738, 0.5842, 0.9198], ["O", 0.5259, 0.5111, 0.6045], ["O", 0.8709, 0.6827, 0.9598], ["Nd", 0.9704, 0.3268, 0.6914], ["Nd", 0.8402, 0.2082, 0.8606], ["O", 0.302, 0.5016, 0.915], ["O", 0.9063, 0.7039, 0.6611], ["Nd", 0.8051, 0.4929, 0.81], ["Nd", 0.5835, 0.487, 0.765], ["Nd", 0.7463, 0.1791, 0.6335], ["O", 0.1898, 0.802, 0.6061], ["O", 0.4292, 0.0967, 0.8605], ["O", 0.8214, 0.6584, 0.7737], ["O", 0.9966, 0.0112, 0.9625], ["O", 0.6811, 0.7079, 0.9202], ["O", 0.5789, 0.6994, 0.7754], ["Nd", 0.4842, 0.8379, 0.7552], ["Nd", 0.656, 0.1113, 0.9394], ["Nd", 0.0362, 0.3565, 0.9268], ["O", 0.2345, 0.4382, 0.7049], ["O", 0.9173, 0.1477, 0.6571], ["O", 0.8717, 0.8852, 0.7032], ["Nd", 0.7436, 0.4804, 0.6852], ["Nd", 0.6732, 0.4915, 0.9306], ["O", 0.4284, 0.873, 0.9156], ["O", 0.6368, 0.9063, 0.9641], ["O", 0.4756, 0.0508, 0.7461], ["O", 0.6007, 0.523, 0.6567], ["O", 0.6679, 0.0271, 0.7901], ["Nd", 0.3727, 0.5372, 0.6365], ["Nd", 0.9064, 0.8639, 0.9295], ["O", 0.4718, 0.321, 0.9078], ["O", 0.2133, 0.4149, 0.8024], ["Nd", 0.4796, 0.6923, 0.9356], ["O", 0.6536, 0.3078, 0.9599], ["O", 0.7141, 0.9512, 0.7381], ["O", 0.2594, 0.8598, 0.6735], ["Nd", 0.2701, 0.457, 0.8713], ["Nd", 0.6049, 0.824, 0.8166], ["O", 0.5726, 0.0037, 0.6014], ["Nd", 0.1015, 0.1593, 0.6298], ["O", 0.8602, 0.642, 0.6041], ["O", 0.1054, 0.0503, 0.8392], ["O", 0.3005, 0.3092, 0.6535], ["Nd", 0.2497, 0.6617, 0.6985], ["Nd", 0.299, 0.283, 0.9378], ["Nd", 0.4014, 0.8489, 0.6336], ["O", 0.0866, 0.8613, 0.9049], ["Nd", 0.2124, 0.7947, 0.9351], ["O", 0.5434, 0.363, 0.8098], ["O", 0.7382, 0.1748, 0.7036], ["O", 0.5969, 0.4732, 0.7197], ["Nd", 0.2566, 0.0505, 0.7539], ["Nd", 0.2788, 0.2435, 0.8105], ["O", 0.8641, 0.3982, 0.6544], ["O", 0.8897, 0.6769, 0.8398], ["O", 0.3424, 0.3133, 0.8549], ["O", 0.4125, 0.8317, 0.8044], ["Nd", 0.1977, 0.4104, 0.7541], ["O", 0.536, 0.268, 0.6747], ["O", 0.4895, 0.499, 0.9606], ["O", 0.3344, 0.2987, 0.7582], ["O", 0.3022, 0.1616, 0.6049], ["O", 0.2376, 0.6373, 0.7493], ["O", 0.0456, 0.9939, 0.7781], ["O", 0.1289, 0.2114, 0.9035], ["Nd", 0.7017, 0.9424, 0.691], ["O", 0.5753, 0.0291, 0.6585], ["O", 0.412, 0.6748, 0.8504], ["O", 0.772, 0.391, 0.7668], ["O", 0.807, 0.1967, 0.9055], ["Nd", 0.5649, 0.3412, 0.8641], ["O", 0.9928, 0.5525, 0.7038], ["Nd", 0.069, 0.8767, 0.6927], ["Nd", 0.0688, 0.8569, 0.8141], ["Nd", 0.4641, 0.0552, 0.6964], ["O", 0.3157, 0.1078, 0.9627], ["O", 0.2673, 0.0971, 0.7065], ["Nd", 0.3805, 0.3353, 0.6982], ["O", 0.9369, 0.9685, 0.6039], ["O", 0.8596, 0.2218, 0.9622], ["O", 0.98, 0.3022, 0.7394], ["O", 0.3149, 0.714, 0.9659], ["O", 0.3751, 0.6759, 0.6018], ["O", 0.6365, 0.9965, 0.8483], ["O", 0.6735, 0.306, 0.6039], ["Nd", 0.2147, 0.0864, 0.8769], ["Nd", 0.8561, 0.8602, 0.7511], ["O", 0.0714, 0.827, 0.7361], ["Nd", 0.2245, 0.6246, 0.8164], ["Nd", 0.9866, 0.5943, 0.751], ["O", 0.2161, 0.6032, 0.6525], ["O", 0.3072, 0.0458, 0.7996]]}, "definitions": "The barrier for holes is the channel's valence edge less the insulator's, and that for electrons is the insulator's conduction edge less the channel's. By our own rule, the glass's valence edge passes over one filled level for every 20 anions, which in oxides usually puts it 0.2 to 0.7 eV under the highest, and with nitrogen can put it further. Its conduction edge passes over up to as many empty levels that are spread over fewer than ten atoms.", "run_times": ["r²SCAN and HSE06 on the channel's crystal in our DFT code (4 atoms): 11 s on 16 vCPUs (Intel Xeon).", "melt, quench and vibrations of the glass with PET-MAD, 6 runs (95 atoms): 1,860 to 2,078 s each on 4 vCPUs (AMD EPYC).", "r²SCAN relaxation of the glass in our DFT code, 6 runs (95 atoms): 143 to 691 s each on 16 vCPUs (AMD EPYC, Intel Xeon).", "levels of the glass in our DFT code, once with HSE06 and twice with dielectric-dependent PBE0, 6 runs (95 atoms): 255 to 420 s each on 16 vCPUs (AMD EPYC, Intel Xeon).", "melt and quench of the insulator on the channel with PET-MAD, 10 runs (277 atoms): 751 to 1,693 s each on 16 vCPUs (AMD EPYC, Intel Xeon).", "r²SCAN relaxation of the stack in our DFT code, 10 runs (367 atoms): 500 to 1,508 s each on 16 vCPUs (AMD EPYC, Intel Xeon)."]}